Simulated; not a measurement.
{"material": "amorphous SiO₂/largely crystalline HfO₂ with an oxide layer of 75% Sn and 25% Sc", "family": "dipole layers between amorphous silica and largely crystalline hafnia", "design": {"dopant": "Sc", "codopant": "Sn", "share": 75}, "added_cations_1e14_per_cm2": {"Sc": 1.81, "Sn": 5.44}, "method": "Learned potentials made this structure. NEP89 quenched the two films, and PET-MAD relaxed them, and then, with every mass set to 25 u, melted the middle of the stack at 5000 K, held it at 3200 K for 4.5 ps, cooled it to 1400 K in 9 ps and then to 100 K, and relaxed it. r²SCAN at 500 eV (PAW, Γ point, dipole correction) then relaxed it for up to 12 steps, towards 0.12 eV/Å. Atoms tagged 0 stayed where the potentials put them, and those tagged 2 moved as one body. The undoped stacks' and crystalline oxides' values were calculated beforehand in the DFT code, with the same PAW files. A threshold shift is the vacuum step of a blank, which is the same stack with a layer of HfO₂, less this stack's.", "check_against_measurements": "This method missed its check: for six elements, differences between mean shifts were 0.32 V off, where 0.25 was allowed and predicting no change gives 0.44. That supports a large change's direction, and not its size. The other quantities are unchecked. Measured with Sc alone, in other stacks: −0.05 V for a whole film of its oxide, with fixed charge taken out (Adachi et al., ECS Transactions 11(4), 157, 2007). No measured shift was compared for Sn.", "limits": "There is no silicon channel, gate metal or fixed charge, and the layer was put at the interface by hand. The potentials have no explicit long-range electrostatics. PET-MAD's energies favour large dipoles more than r²SCAN's do, so it probably exaggerates differences between layers. The slab's free faces can set its gap. The melt's height is fixed by an assumed volume for each oxide, which the added thickness mostly repeats.", "note": "This is one small glass. Its step scatters from glass to glass by 0.6 to 1.2 V, depending on the layer, so only the mean of many is a prediction. A state's shares are as the DFT code divides it among the atoms, and another division would give other shares.", "zero_of_the_shifts": "The blank only adds HfO₂ to HfO₂, which should shift nothing, yet its vacuum step lies 0.26 ± 0.05 V from that of the stack with no layer, for an unknown cause. So the zero of these shifts is unsure by about that much, and those from the blank were mostly more negative than the measured ones. This layer's mean shift is negative from the blank and positive from the stack with no layer, so the calculation doesn't show which way it moves a threshold.", "threshold_shift_of_all_cells_V": {"mean": -0.063, "standard_error": 0.071, "cells": 120, "mean_from_the_stack_with_no_layer": 0.221}, "r2SCAN": {"vacuum_step_hafnia_less_silica_eV": -2.619, "slab_gap_eV": 3.386, "highest_filled_state_shares": {"O": 0.95, "Si": 0.02, "Hf": 0.01, "Sn": 0.0, "Sc": 0.01}, "lowest_empty_state_shares": {"O": 0.53, "Si": 0.01, "Hf": 0.2, "Sn": 0.22, "Sc": 0.04}, "threshold_shift_V": 1.075, "largest_force_left_eV_per_angstrom": 0.114, "dopants": {"Sc": {"effective_coordination_number": 4.73, "oxygen_bond_angstrom": 2.091, "share_of_its_oxygens_on_Si": 0.45, "share_of_its_oxygens_on_Hf": 0.45}, "Sn": {"effective_coordination_number": 5.29, "oxygen_bond_angstrom": 2.042, "share_of_its_oxygens_on_Si": 0.33, "share_of_its_oxygens_on_Hf": 0.63}}, "Si_O_Si_bridges": 42, "oxygens_on_one_Si": 12, "O_O_bonds": 0}, "structure_from_the_learned_potentials": {"cell_angstrom": [10.5, 10.5, 29.0], "elements": "O Si Si Si O O O Si O O O O O O O Si O O Si Si O O Si O O Si O O Si O Si O Si O Si O O O Si O O O O O Si Si O O O Si O O O O Si O O Si O O O O O Si O Si O Si Si Si O O O O O Hf O Hf O O Hf Hf Hf Hf Hf O O O Hf O O O O Hf O Hf O O O O O O O O O O O O O Hf O Hf Hf O Hf Hf O O O O Hf Hf O O O Hf O O Hf O Hf Hf Hf O O O Hf O O O O Hf O O Sn O O Sn Sn O O O Sn Sc O O O O O O O Sc O O Sn O Sn", "tags": "11101010011010101100010010001110100001111110111101101010100001010011101011112111111121212122222122121222122212212221111121112221112222112212212111111111111111111111111", "positions_angstrom": [[1.713, 6.967, 12.723], [4.67, 7.692, 11.18], [2.084, 6.507, 11.221], [6.634, 8.382, 7.443], [4.382, 0.598, 13.691], [3.826, 2.789, 8.758], [9.601, 8.595, 10.587], [9.465, 2.589, 8.21], [0.504, 2.255, 7.746], [7.172, 4.498, 11.379], [0.638, 6.396, 10.489], [0.215, 10.23, 7.704], [3.182, 7.468, 10.491], [9.564, 5.928, 6.023], [5.148, 9.201, 10.877], [0.152, 10.073, 6.069], [0.602, 2.918, 11.764], [8.386, 6.318, 10.002], [8.408, 1.641, 5.774], [4.251, 2.934, 7.218], [5.741, 6.997, 7.444], [3.129, 3.958, 13.689], [5.97, 5.375, 7.365], [7.142, 5.053, 6.302], [2.674, 8.008, 14.916], [5.689, 0.572, 6.036], [8.088, 7.968, 6.899], [10.138, 7.206, 8.334], [0.004, 1.732, 10.869], [1.518, 3.461, 15.852], [6.949, 5.569, 10.172], [8.391, 1.663, 7.408], [4.259, 2.012, 10.238], [6.766, 9.087, 8.885], [2.854, 0.858, 6.081], [1.548, 0.157, 5.409], [4.211, 0.313, 5.366], [1.131, 0.985, 9.915], [9.796, 7.132, 9.9], [7.152, 3.65, 14.032], [5.47, 1.011, 9.787], [5.285, 5.13, 13.025], [4.605, 3.214, 11.314], [4.683, 4.481, 6.919], [1.603, 8.273, 13.654], [2.972, 0.542, 12.802], [7.882, 6.112, 13.324], [9.399, 2.329, 9.805], [3.076, 2.492, 6.156], [5.241, 0.937, 15.019], [2.902, 5.106, 11.397], [6.43, 4.784, 8.801], [5.778, 6.637, 10.573], [9.149, 4.119, 7.814], [6.976, 4.827, 12.96], [2.651, 0.53, 7.692], [2.252, 9.56, 12.852], [9.586, 7.378, 6.8], [9.504, 0.503, 5.375], [8.792, 3.213, 5.375], [6.974, 1.133, 5.185], [3.334, 1.075, 11.282], [6.045, 9.573, 6.53], [6.221, 10.084, 10.068], [5.433, 1.809, 7.072], [8.686, 4.574, 6.32], [9.887, 0.511, 11.743], [8.881, 9.754, 11.509], [3.992, 4.335, 12.326], [1.196, 0.878, 8.325], [7.588, 10.44, 10.817], [10.424, 8.464, 5.903], [8.355, 10.485, 19.952], [3.061, 5.689, 17.618], [1.509, 2.565, 20.077], [6.561, 9.104, 16.209], [10.17, 1.224, 22.0], [6.653, 4.222, 19.672], [4.786, 7.837, 19.942], [4.773, 7.962, 16.475], [4.972, 1.389, 18.462], [10.233, 4.043, 19.665], [10.017, 9.266, 19.678], [6.756, 9.314, 19.724], [6.67, 5.003, 23.388], [3.217, 0.405, 18.445], [4.921, 8.955, 23.753], [4.929, 2.574, 20.147], [4.921, 7.587, 22.282], [6.484, 7.989, 14.58], [3.165, 3.752, 21.803], [6.669, 6.47, 21.994], [10.173, 3.752, 21.806], [10.169, 5.001, 23.391], [3.168, 1.223, 21.997], [8.412, 1.514, 18.318], [4.917, 3.705, 23.753], [1.422, 8.951, 23.754], [8.407, 8.025, 16.18], [10.169, 6.471, 21.998], [8.426, 2.683, 20.021], [1.422, 3.704, 23.765], [1.419, 0.894, 23.815], [8.419, 0.898, 23.814], [8.413, 2.55, 16.456], [8.416, 6.149, 23.812], [6.677, 3.75, 21.805], [4.921, 0.896, 23.807], [8.573, 5.182, 19.578], [4.92, 2.336, 22.282], [6.677, 9.0, 21.799], [1.289, 1.148, 18.211], [1.419, 7.586, 22.28], [1.418, 6.148, 23.812], [8.42, 7.588, 22.28], [1.418, 6.66, 18.505], [1.589, 0.149, 16.505], [9.946, 0.23, 18.11], [5.108, 2.452, 15.664], [1.501, 7.812, 20.198], [10.17, 10.248, 23.386], [3.148, 9.358, 19.783], [1.282, 10.328, 19.808], [10.449, 5.353, 17.766], [3.171, 6.472, 21.998], [6.672, 10.251, 23.384], [10.172, 9.0, 21.798], [4.719, 5.11, 19.702], [8.462, 6.65, 17.925], [8.379, 7.896, 20.131], [1.419, 2.339, 22.289], [8.422, 2.34, 22.287], [3.169, 10.248, 23.384], [8.425, 3.706, 23.764], [10.338, 2.759, 18.08], [6.589, 5.745, 18.304], [3.168, 5.0, 23.389], [6.673, 1.222, 21.995], [10.215, 7.824, 18.258], [4.921, 6.148, 23.815], [8.423, 8.954, 23.756], [4.837, 6.685, 18.196], [3.169, 9.0, 21.797], [6.471, 2.993, 18.075], [6.778, 3.787, 15.989], [8.292, 5.176, 16.429], [1.939, 1.406, 13.674], [10.0, 3.929, 16.247], [3.01, 9.32, 16.374], [5.181, 5.151, 15.972], [1.502, 5.133, 19.852], [4.618, 0.026, 16.298], [8.626, 7.733, 14.182], [4.854, 6.916, 14.51], [10.071, 4.103, 14.261], [0.104, 8.256, 14.253], [2.778, 8.248, 18.073], [3.412, 2.89, 17.953], [6.717, 0.309, 15.074], [4.461, 7.554, 12.756], [5.033, 10.4, 19.92], [3.449, 3.961, 16.208], [8.349, 9.117, 12.864], [6.734, 0.315, 17.979], [3.149, 3.861, 19.736], [6.791, 8.16, 18.073], [1.208, 3.201, 13.66]]}, "structure_after_r2SCAN": {"cell_angstrom": [10.5, 10.5, 29.0], "elements": "O Si Si Si O O O Si O O O O O O O Si O O Si Si O O Si O O Si O O Si O Si O Si O Si O O O Si O O O O O Si Si O O O Si O O O O Si O O Si O O O O O Si O Si O Si Si Si O O O O O Hf O Hf O O Hf Hf Hf Hf Hf O O O Hf O O O O Hf O Hf O O O O O O O O O O O O O Hf O Hf Hf O Hf Hf O O O O Hf Hf O O O Hf O O Hf O Hf Hf Hf O O O Hf O O O O Hf O O Sn O O Sn Sn O O O Sn Sc O O O O O O O Sc O O Sn O Sn", "tags": "11101010011010101100010010001110100001111110111101101010100001010011101011112111111121212122222122121222122212212221111121112221112222112212212111111111111111111111111", "positions_angstrom": [[1.782, 6.833, 12.567], [4.686, 7.657, 11.063], [2.148, 6.395, 11.064], [6.634, 8.382, 7.443], [4.445, 0.389, 13.44], [3.826, 2.789, 8.758], [9.66, 8.515, 10.646], [9.465, 2.589, 8.21], [0.504, 2.255, 7.746], [7.173, 4.391, 11.259], [0.683, 6.284, 10.384], [0.215, 10.23, 7.704], [3.229, 7.373, 10.333], [9.564, 5.928, 6.023], [5.116, 9.189, 10.818], [0.152, 10.073, 6.069], [0.615, 2.888, 11.67], [8.43, 6.274, 10.002], [8.408, 1.641, 5.774], [4.251, 2.934, 7.218], [5.741, 6.997, 7.444], [3.16, 3.973, 13.621], [5.97, 5.375, 7.365], [7.142, 5.053, 6.302], [2.722, 7.852, 14.716], [5.689, 0.572, 6.036], [8.088, 7.968, 6.899], [10.138, 7.206, 8.334], [-0.027, 1.682, 10.832], [1.517, 3.181, 15.669], [6.991, 5.547, 10.133], [8.391, 1.663, 7.408], [4.297, 1.964, 10.17], [6.766, 9.087, 8.885], [2.854, 0.858, 6.081], [1.548, 0.157, 5.409], [4.211, 0.313, 5.366], [1.101, 0.929, 9.909], [9.836, 7.078, 9.891], [7.201, 3.488, 13.863], [5.546, 1.01, 9.749], [5.354, 5.057, 12.954], [4.648, 3.089, 11.327], [4.683, 4.481, 6.919], [1.652, 8.144, 13.473], [3.008, 0.415, 12.604], [8.044, 5.925, 13.145], [9.365, 2.297, 9.797], [3.076, 2.492, 6.156], [5.3, 0.755, 14.753], [2.992, 5.007, 11.263], [6.43, 4.784, 8.801], [5.852, 6.634, 10.55], [9.149, 4.119, 7.814], [7.044, 4.7, 12.835], [2.651, 0.53, 7.692], [2.24, 9.46, 12.682], [9.586, 7.378, 6.8], [9.504, 0.503, 5.375], [8.792, 3.213, 5.375], [6.974, 1.133, 5.185], [3.338, 0.977, 11.101], [6.045, 9.573, 6.53], [6.239, 10.067, 10.061], [5.433, 1.809, 7.072], [8.686, 4.574, 6.32], [9.885, 0.478, 11.745], [8.908, 9.697, 11.519], [4.051, 4.271, 12.247], [1.196, 0.878, 8.325], [7.592, 10.357, 10.859], [10.424, 8.464, 5.903], [8.404, 10.164, 19.665], [3.046, 5.394, 17.279], [1.551, 2.242, 19.797], [6.603, 8.892, 15.952], [10.2, 0.884, 21.697], [6.692, 3.915, 19.406], [4.802, 7.513, 19.632], [4.796, 7.808, 16.254], [4.996, 1.074, 18.163], [10.27, 3.752, 19.392], [10.079, 8.98, 19.386], [6.788, 9.014, 19.434], [6.7, 4.664, 23.085], [3.258, 0.044, 18.12], [4.951, 8.616, 23.45], [4.95, 2.256, 19.857], [4.952, 7.248, 21.979], [6.525, 7.729, 14.379], [3.196, 3.413, 21.5], [6.7, 6.131, 21.691], [10.203, 3.413, 21.502], [10.2, 4.662, 23.088], [3.198, 0.884, 21.694], [8.468, 1.213, 18.028], [4.947, 3.366, 23.45], [1.453, 8.612, 23.451], [8.459, 7.814, 15.981], [10.199, 6.132, 21.695], [8.438, 2.356, 19.733], [1.452, 3.365, 23.462], [1.449, 0.555, 23.512], [8.45, 0.558, 23.511], [8.457, 2.308, 16.206], [8.446, 5.81, 23.509], [6.707, 3.411, 21.502], [4.951, 0.556, 23.504], [8.621, 4.855, 19.343], [4.95, 1.997, 21.978], [6.707, 8.66, 21.496], [1.331, 0.874, 17.912], [1.449, 7.247, 21.977], [1.449, 5.809, 23.509], [8.451, 7.249, 21.977], [1.448, 6.363, 18.206], [1.63, -0.048, 16.185], [9.996, -0.061, 17.821], [5.14, 2.283, 15.364], [1.53, 7.496, 19.911], [10.2, 9.909, 23.082], [3.192, 9.02, 19.487], [1.336, 10.03, 19.507], [10.469, 5.07, 17.529], [3.202, 6.133, 21.695], [6.702, 9.912, 23.081], [10.202, 8.661, 21.495], [4.714, 4.775, 19.344], [8.48, 6.428, 17.711], [8.409, 7.566, 19.813], [1.449, 2.0, 21.986], [8.452, 2.001, 21.984], [3.199, 9.908, 23.081], [8.455, 3.367, 23.461], [10.368, 2.467, 17.824], [6.654, 5.503, 18.166], [3.199, 4.661, 23.086], [6.704, 0.883, 21.692], [10.265, 7.548, 17.98], [4.952, 5.809, 23.512], [8.453, 8.615, 23.452], [4.885, 6.335, 17.841], [3.199, 8.66, 21.494], [6.478, 2.725, 17.787], [6.797, 3.565, 15.802], [8.288, 4.939, 16.245], [2.065, 1.35, 13.5], [10.003, 3.699, 16.028], [3.069, 9.146, 16.163], [5.226, 4.981, 15.928], [1.554, 4.819, 19.56], [4.668, -0.124, 16.048], [8.717, 7.541, 14.014], [4.825, 6.76, 14.325], [10.159, 4.089, 14.104], [0.165, 8.076, 14.089], [2.754, 7.96, 17.772], [3.409, 2.553, 17.668], [6.766, 0.118, 14.839], [4.429, 7.48, 12.625], [5.063, 10.095, 19.625], [3.452, 3.732, 15.959], [8.406, 9.066, 12.893], [6.782, 0.032, 17.711], [3.168, 3.532, 19.443], [6.81, 7.877, 17.787], [1.266, 3.118, 13.519]]}, "run_times": ["melt and quench of 2 cells with the learned potential PET-MAD, 64 runs (167 atoms): 2,119 to 5,516 s each on 4 vCPUs (AMD EPYC, Intel Xeon).", "r²SCAN relaxation, 127 runs (167 atoms): 116 to 1,240 s each on 16 vCPUs (AMD EPYC, Intel Xeon).", "HSE06 single point, 4 runs (167 atoms): 439 to 842 s each on 16 vCPUs (AMD EPYC, Intel Xeon)."]}